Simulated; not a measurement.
{"formula": "BaRu2O6", "space_group": "P-31m", "property": "a calculation that gave no result", "of": {"calculation": "a search for hops corrected by DFT", "settings": {"ion": "O", "by": "vacancy", "directions": 3}}, "method": {"name": "a search for hops corrected by DFT, for the crystal as relaxed in r²SCAN", "program": "UPET 0.3.1, and the DFT code"}, "notes": ["The remaining notes are on the crystal's structure and ground state.", "r²SCAN can choose the wrong magnetic order, or give one to a crystal that really has none."], "caution": "The crystal's structure or ground state is in some doubt; see the notes after the results.", "structure": {"cell": {"a": 5.248, "c": 5.636}, "sites": [["Ba", "1a", 0, 0, 0], ["Ru", "2d", "1/3", "2/3", 0.5], ["O", "6k", 0.385, 0, 0.3123]], "relaxed_in": "r²SCAN", "starting_structure": "a calculated one from the Open Quantum Materials Database"}, "ground_state": {"method": "r²SCAN", "program": "dft", "energy_above_hull_meV_per_atom": 0, "magnetic_order": "antiferromagnetic"}, "notes_on_the_results": {"notes": ["No barrier is given for O by vacancies in all three directions, since DFT didn't settle the saddle in 10 steps from the learned potential's structure. The search ran in the learned potential PET-OMat, in a supercell of 54 atoms that repeats every 9.1 Å, with the crystal's lattice held. The vacancy is made by removing O²⁻, against a uniform background charge. Energies are counted from the vacancy's lowest form, and the potential's values, in the same supercell, are in brackets. Those values and all of the potential's other figures below come from structures that the potential relaxed and DFT didn't. The hop calculated in r²SCAN is one of 3.72 Å in the ac plane, with its saddle at 3.01 eV (2.60). DFT's steps broke off before they had settled the saddle at 3.01 eV, so that energy is only the last step's, and is no result. The potential's own energies, on structures that it relaxed and DFT didn't, give 2.60 eV in this supercell. Taken as they stand, DFT's give a path in all three directions at 3.01 eV. That figure comes from a run that broke down, so it is no result. The path also needs 1 other kind of hop, with a lower saddle, which only the potential calculated. In the supercell the potential has 0.69 eV for the saddle that limits its own easiest path, and on the same structures, with no atom moved, a second potential, MACE-MPA-0, has 0.79 eV.", "The remaining notes are on the crystal's structure and ground state.", "Without a U, the gap in r²SCAN of a compound with moments on an open d shell can be several times too narrow.", "The ground state leaves out spin–orbit coupling, which is strong on Ru, and can change or remove the moments, and with them the order and any gap."]}, "run_times": {"this_calculation": ["The learned potential PET-OMat, relaxations and nudged elastic bands for a vacancy's hops, then single points of the smaller cell in MACE-MPA-0 (53 atoms, at least 9 paths, minima and saddles relaxed again with 323 atoms): 67 min on 16 vCPUs (AMD EPYC).", "The learned potential PET-OMat, finite-difference Hessian to precondition DFT's steps, 2 runs (53 atoms): 22 to 23 s each on 4 vCPUs (Intel Xeon).", "r²SCAN single point, 17 runs (53 atoms, 9 k-points, spin-polarised, charged cell): 21 to 37 s each on 16 vCPUs (AMD EPYC), summing to 7.7 min.", "Together these used 20 vCPU-hours."]}}